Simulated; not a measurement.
{"formula": "Ca8NiAu2", "space_group": "C2/m", "property": "plasma frequency and Fermi velocity", "method": {"name": "r²SCAN", "program": "The DFT code and BoltzTraP2 26.3.1", "known_error": "In our tests on 28 metals, its plasma frequencies missed the measured ones by 13% in the median and were mostly too high, most of all in the magnets Fe and FeSn, at 1.7 and 2.6 times the measured."}, "notes": ["BoltzTraP2 interpolated the bands from 3597 irreducible k-points. The sums over the Fermi surface are at 300 K, without spin–orbit coupling. The plasma frequency is Drude's, unscreened. All electrons are taken to have one mean free path λ, which isn't calculated. Correlations that make electrons heavier are left out."], "values": {"plasma_frequency_eV": 2.7, "rms_fermi_velocity_1e5_m_per_s": 3.46, "resistivity_times_mean_free_path_1e-16_ohm_m2": 25.7, "lowest_plasma_frequency_eV": 2.3, "highest_plasma_frequency_eV": 3.13, "resistivity_times_mean_free_path_along_best_axis_1e-16_ohm_m2": 21.2, "resistivity_times_mean_free_path_along_worst_axis_1e-16_ohm_m2": 30.2}, "structure": {"cell": {"a": 18.508, "b": 4.035, "c": 9.627, "beta": 98.17}, "sites": [["Ca", "4i", 0.0985, 0, 0.5665], ["Ca", "4i", 0.1558, 0, 0.9849], ["Ca", "4i", 0.2885, 0, 0.6733], ["Ca", "4i", 0.4947, 0, 0.8056], ["Ni", "2a", 0, 0, 0], ["Au", "4i", 0.3173, 0, 0.2395]], "relaxed_in": "r²SCAN", "starting_structure": "a calculated one from the Alexandria database"}, "ground_state": {"method": "r²SCAN", "program": "dft", "energy_above_hull_meV_per_atom": 75, "magnetic_order": "none"}, "notes_on_the_results": {"notes": ["The plasma frequency is 3.13 eV at 24° from the normal to the ab plane, 2.59 along [10−1] and 2.30 along b, with a root mean square of 2.70. On their own k-mesh, these sums have 0.75 states per eV and atom at the Fermi level.", "The resistivity times λ is 21.2 × 10⁻¹⁶ Ω m² at 23° from the normal to the ab plane, 27.6 at 3° from [10−1] and 30.2 along b, with a harmonic mean of 25.7."]}, "run_times": {"this_property": ["r²SCAN single point with band energies, 11 runs (11 atoms, 150 k-points): from 12 s (bands at 69 k-points) to 1.9 min (bands at 1,199 k-points) on 16 vCPUs (Intel Xeon), summing to 11 min.", "BoltzTraP2, band interpolation and Boltzmann transport, 4 runs (11 atoms, 8 bands): from 3 s (468 irreducible k-points) to 7 s (1,231 irreducible k-points) on 4 vCPUs (Intel Xeon), summing to 18 s.", "BoltzTraP2, band interpolation and Boltzmann transport (11 atoms, 8 bands, 3,597 irreducible k-points): 29 s on 32 vCPUs (Intel Xeon).", "Together these used 3.1 vCPU-hours."]}}